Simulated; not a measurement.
{"formula": "MnRh14Ir", "space_group": "P4/mmm", "property": "altermagnetism and spin splitting", "method": {"name": "r²SCAN", "program": "dft", "known_error": "Its classing of a given order agreed with a second analysis for all 137 antiferromagnets in our tests, so it is as sure as the calculated order and structure."}, "notes": ["The values leave out spin–orbit coupling.", "The remaining notes are on the crystal's structure and ground state.", "r²SCAN can give a metal moments that are too large, or that the real one lacks, and can choose the wrong order."], "values": {"is_altermagnet": false, "largest_spin_moment_within_a_sphere_μB": 3.79}, "structure": {"cell": {"a": 5.377, "c": 7.608}, "sites": [["Mn", "1a", 0, 0, 0], ["Rh", "1b", 0, 0, 0.5], ["Rh", "1d", 0.5, 0.5, 0.5], ["Rh", "2e", 0, 0.5, 0.5], ["Rh", "2f", 0, 0.5, 0], ["Rh", "8r", 0.2505, 0.2505, 0.2502], ["Ir", "1c", 0.5, 0.5, 0]], "relaxed_in": "r²SCAN", "starting_structure": "a calculated one from the Alexandria database"}, "ground_state": {"method": "r²SCAN", "program": "dft", "energy_above_hull_meV_per_atom": 6, "magnetic_order": "antiferromagnetic"}, "notes_on_the_results": {"notes": ["In the calculated order, spins are opposed in all of the Mn–Mn pairs at 5.38 Å and in 1/3 at 7.61 Å. The real crystal's pattern can be another.", "It isn't an altermagnet, since a translation takes one spin's atoms to the other's, which makes the two spins' bands the same at every k-point. None of the orders that were searched is one."]}}